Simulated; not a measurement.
{"formula": "ScRu2", "space_group": "Fd-3m", "property": "magnetic moments under pressure", "method": {"name": "r²SCAN, from cells of slightly less and more volume with the shape and atoms relaxed, at 0 K", "program": "dft", "known_error": "In our tests of r²SCAN on three strongly magnetic metals, the net moment's fall with pressure was within 12% of the measured one in two of them, but three times too small in YFe₂, and in 29 crystals whose d ln m/d ln V was 1 or more, another meta-GGA found no magnetic order in half, and typically differed by a factor of two in the rest."}, "caution": "The crystal's structure or ground state is in some doubt; see the notes after the results.", "structure": {"origin_choice": 2, "cell": {"a": 7.295}, "sites": [["Sc", "8a", 0.125, 0.125, 0.125], ["Ru", "16d", 0.5, 0.5, 0.5]], "relaxed_in": "r²SCAN", "starting_structure": "a calculated one from the Open Quantum Materials Database"}, "values": {"log_moment_slope_with_log_volume": 6.51, "hydrostatic_bulk_modulus_GPa": 200}, "ground_state": {"method": "r²SCAN", "program": "dft", "energy_above_hull_meV_per_atom": 45, "magnetic_order": "ferromagnetic", "kind_of_order_is_decided_in_this_method": false}, "notes_on_the_results": {"notes": ["With 2% less and more volume (steps of 0.02 in ln V), and the shape and atoms relaxed, in the same magnetic order, the pressure changes by +4.19 and −3.81 GPa, which is a bulk modulus of 200 GPa.", "The integral of the spin density's size, which is 0.18 μB per atom, changes by −11.41% when squeezed and by +14.61% when stretched, so d ln m/d ln V is 6.51. The net moment changes by −0.029 and +0.037 μB per formula unit.", "The remaining notes are on the crystal's structure and ground state.", "The crystal lies 45 meV per atom above another structure of this formula, one from the Materials Project in space group P6_3/mmc.", "The magnetic order is undecided, since the lowest states are too close to rank with confidence. DFT often gives a metal weak moments that the real one lacks, so this one's may not be real."]}, "run_times": {"this_property": ["r²SCAN relaxation in a fixed cell, 3 runs (6 atoms, 1,024 k-points, spin-polarised, 1 step): 3 to 11 s each on 16 vCPUs, summing to 22 s."]}}